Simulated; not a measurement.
{"series": "Permittivity and gap: rutile TiO₂ with 1 Al for Ti in 8 formula units, made neutral, in the lowest arrangement found, as a (110) film clamped to the lattice of MoO₂", "what_changes": "what makes it neutral", "about": "These values are gathered from the members' own records, and the series may have further members that aren't given here. A pair of members is compared in the methods that have both. The methods disagree on it if two put it in opposite orders, each by more than any stated margin, and it's otherwise too close to tell if one is within that margin. Signs are counted likewise. A percentage is null where the mean size is within the margin. Agreement between methods doesn't show that they're right.", "quantities": [{"quantity": "1000 over the static permittivity normal to the film", "methods_and_checks": ["DFT in VASP at 0 K, in small ordered cells, from structures that the learned potential PET-MAD proposed. Each functional has its own relaxations. A ferroelectric cell's permittivity is that of one frozen domain. So a dopant or strain that makes it more polar can lower it here, and yet raise it at room temperature, by bringing the Curie point nearer. No such permittivity has a check against measurements. Of the checks against measurements that bear on such cells, r²SCAN+rVV10 passed 1 and missed 4, as the members' records say. It missed the check of changes with doping and alloying. A doped cell is one arrangement in one shape of cell, either of which can decide the sign of a change. Undoped rutile TiO₂ is much too soft here. Its permittivity in r²SCAN+rVV10 is about 270 along a and 440 along c, against a measured 90 and 167 at room temperature, and 115 and 251 at 4 K (Samara and Peercy). So it probably turns polar too readily with strain or dopants. In PBEsol even the stress-free crystal distorts, by its vibration at (½, ½, ¼), which the real one doesn't."], "members": [{"member": "1 F for O", "note": "By formal charges, its ions' shifts give a polarisation in µC/cm² of 11.2 in r²SCAN+rVV10, 11 in PBEsol and 10.3 in the LDA. Its own record lists a doubt.", "r²SCAN+rVV10": 21.2, "PBEsol": 18.2, "LDA": 22.2}, {"member": "1 Ta for Ti", "note": "As the cell repeats, its added Al and Ta atoms form endless rows of sites under 4.7 Å apart. By formal charges, its ions' shifts give a polarisation in µC/cm² of 3 in r²SCAN+rVV10, 3.7 in PBEsol and 3.5 in the LDA. Its own record lists a doubt.", "r²SCAN+rVV10": 12.6, "PBEsol": 8.7, "LDA": 14.2}, {"member": "1 interstitial H", "note": "By formal charges, its ions' shifts give a polarisation in µC/cm² of 13.6 in r²SCAN+rVV10, 13.7 in PBEsol and 12.7 in the LDA.", "r²SCAN+rVV10": 20.1, "PBEsol": 18.6, "LDA": 20.6}], "agreement": {"margin": 0.4, "all methods": {"on_each_member's_sign": {"agree": 3, "disagree": 0}, "on_each_pair's_order": {"agree": 2, "disagree": 0, "too_close_to_tell": 1}}, "PBEsol against r²SCAN+rVV10": {"on_each_member's_sign": {"agree": 3, "disagree": 0}, "on_each_pair's_order": {"agree": 2, "disagree": 0, "too_close_to_tell": 1}, "mean_difference": -2.8, "mean_absolute_difference_as_percent_of_the_mean_size": 15.6, "mean_absolute_difference_in_changes_between_members_as_percent_of_their_mean_size": 27.9}, "LDA against r²SCAN+rVV10": {"on_each_member's_sign": {"agree": 3, "disagree": 0}, "on_each_pair's_order": {"agree": 3, "disagree": 0}, "mean_difference": 1.03, "mean_absolute_difference_as_percent_of_the_mean_size": 5.8, "mean_absolute_difference_in_changes_between_members_as_percent_of_their_mean_size": 12.8}}}, {"quantity": "1000 over the mean static permittivity", "methods_and_checks": ["DFT in VASP at 0 K, in small ordered cells, from structures that the learned potential PET-MAD proposed. Each functional has its own relaxations. A ferroelectric cell's permittivity is that of one frozen domain. So a dopant or strain that makes it more polar can lower it here, and yet raise it at room temperature, by bringing the Curie point nearer. No such permittivity has a check against measurements. Of the checks against measurements that bear on such cells, r²SCAN+rVV10 passed 1 and missed 4, as the members' records say. It missed the check of changes with doping and alloying. A doped cell is one arrangement in one shape of cell, either of which can decide the sign of a change. Undoped rutile TiO₂ is much too soft here. Its permittivity in r²SCAN+rVV10 is about 270 along a and 440 along c, against a measured 90 and 167 at room temperature, and 115 and 251 at 4 K (Samara and Peercy). So it probably turns polar too readily with strain or dopants. In PBEsol even the stress-free crystal distorts, by its vibration at (½, ½, ¼), which the real one doesn't."], "members": [{"member": "1 F for O", "note": "By formal charges, its ions' shifts give a polarisation in µC/cm² of 11.2 in r²SCAN+rVV10, 11 in PBEsol and 10.3 in the LDA. Its own record lists a doubt.", "r²SCAN+rVV10": 19.6, "PBEsol": 17.0, "LDA": 17.6}, {"member": "1 Ta for Ti", "note": "As the cell repeats, its added Al and Ta atoms form endless rows of sites under 4.7 Å apart. By formal charges, its ions' shifts give a polarisation in µC/cm² of 3 in r²SCAN+rVV10, 3.7 in PBEsol and 3.5 in the LDA. Its own record lists a doubt.", "r²SCAN+rVV10": 16.7, "PBEsol": 13.2, "LDA": 16.7}, {"member": "1 interstitial H", "note": "By formal charges, its ions' shifts give a polarisation in µC/cm² of 13.6 in r²SCAN+rVV10, 13.7 in PBEsol and 12.7 in the LDA.", "r²SCAN+rVV10": 20.0, "PBEsol": 18.2, "LDA": 18.6}], "agreement": {"margin": 0.4, "all methods": {"on_each_member's_sign": {"agree": 3, "disagree": 0}, "on_each_pair's_order": {"agree": 2, "disagree": 0, "too_close_to_tell": 1}}, "PBEsol against r²SCAN+rVV10": {"on_each_member's_sign": {"agree": 3, "disagree": 0}, "on_each_pair's_order": {"agree": 2, "disagree": 0, "too_close_to_tell": 1}, "mean_difference": -2.63, "mean_absolute_difference_as_percent_of_the_mean_size": 14.0, "mean_absolute_difference_in_changes_between_members_as_percent_of_their_mean_size": 51.5}, "LDA against r²SCAN+rVV10": {"on_each_member's_sign": {"agree": 3, "disagree": 0}, "on_each_pair's_order": {"agree": 2, "disagree": 0, "too_close_to_tell": 1}, "mean_difference": -1.13, "mean_absolute_difference_as_percent_of_the_mean_size": 6.0, "mean_absolute_difference_in_changes_between_members_as_percent_of_their_mean_size": 60.6}}}, {"quantity": "the permittivity between fields of ±1 MV/cm normal to the film", "methods_and_checks": ["DFT in VASP at 0 K, in small ordered cells, from structures that the learned potential PET-MAD proposed. Each functional has its own relaxations. Of the checks against measurements that bear on such cells, r²SCAN+rVV10 passed none and missed 1, as the members' records say. A doped cell is one arrangement in one shape of cell, either of which can decide the sign of a change."], "members": [{"member": "1 F for O", "note": "Its own record lists a doubt.", "r²SCAN+rVV10": 47.2, "PBEsol": 55.6, "LDA": 44.8}, {"member": "1 Ta for Ti", "note": "As the cell repeats, its added Al and Ta atoms form endless rows of sites under 4.7 Å apart. Its own record lists a doubt.", "r²SCAN+rVV10": 75.9, "PBEsol": 93.0, "LDA": 68.7}, {"member": "1 interstitial H", "r²SCAN+rVV10": 50.2, "PBEsol": 54.8, "LDA": 48.5}], "agreement": {"margin": 2.1, "all methods": {"on_each_member's_sign": {"agree": 3, "disagree": 0}, "on_each_pair's_order": {"agree": 2, "disagree": 0, "too_close_to_tell": 1}}, "PBEsol against r²SCAN+rVV10": {"on_each_member's_sign": {"agree": 3, "disagree": 0}, "on_each_pair's_order": {"agree": 2, "disagree": 0, "too_close_to_tell": 1}, "mean_difference": 10.0, "mean_absolute_difference_as_percent_of_the_mean_size": 17.4, "mean_absolute_difference_in_changes_between_members_as_percent_of_their_mean_size": 43.6}, "LDA against r²SCAN+rVV10": {"on_each_member's_sign": {"agree": 3, "disagree": 0}, "on_each_pair's_order": {"agree": 3, "disagree": 0}, "mean_difference": -3.77, "mean_absolute_difference_as_percent_of_the_mean_size": 6.5, "mean_absolute_difference_in_changes_between_members_as_percent_of_their_mean_size": 19.2}}}, {"quantity": "the gap, in eV", "methods_and_checks": ["DFT in VASP at 0 K, in small ordered cells, from structures that the learned potential PET-MAD proposed. Each functional has its own relaxations, but for the hybrids and any G₀W₀, which are on the r²SCAN+rVV10 structures. Of the checks against measurements that bear on such cells, HSE06 passed 1 and missed none, as the members' records say. A doped cell is one arrangement in one shape of cell, either of which can decide the sign of a change."], "members": [{"member": "1 F for O", "note": "Its own record lists a doubt.", "r²SCAN+rVV10": 2.7, "PBEsol": 2.31, "LDA": 2.25, "HSE06": 3.89, "dielectric-dependent hybrid": 3.82}, {"member": "1 Ta for Ti", "note": "As the cell repeats, its added Al and Ta atoms form endless rows of sites under 4.7 Å apart. Its own record lists a doubt.", "r²SCAN+rVV10": 2.53, "PBEsol": 2.13, "LDA": 2.08, "HSE06": 3.7, "dielectric-dependent hybrid": 3.59}, {"member": "1 interstitial H", "r²SCAN+rVV10": 2.73, "PBEsol": 2.34, "LDA": 2.3, "HSE06": 3.92, "dielectric-dependent hybrid": 3.82}], "agreement": {"margin": 0.02, "all methods": {"on_each_member's_sign": {"agree": 3, "disagree": 0}, "on_each_pair's_order": {"agree": 2, "disagree": 0, "too_close_to_tell": 1}}, "PBEsol against r²SCAN+rVV10": {"on_each_member's_sign": {"agree": 3, "disagree": 0}, "on_each_pair's_order": {"agree": 3, "disagree": 0}, "mean_difference": -0.393, "mean_absolute_difference_as_percent_of_the_mean_size": 14.8, "mean_absolute_difference_in_changes_between_members_as_percent_of_their_mean_size": 5.0}, "LDA against r²SCAN+rVV10": {"on_each_member's_sign": {"agree": 3, "disagree": 0}, "on_each_pair's_order": {"agree": 3, "disagree": 0}, "mean_difference": -0.443, "mean_absolute_difference_as_percent_of_the_mean_size": 16.7, "mean_absolute_difference_in_changes_between_members_as_percent_of_their_mean_size": 10.0}, "HSE06 against r²SCAN+rVV10": {"on_each_member's_sign": {"agree": 3, "disagree": 0}, "on_each_pair's_order": {"agree": 3, "disagree": 0}, "mean_difference": 1.18, "mean_absolute_difference_as_percent_of_the_mean_size": 44.6, "mean_absolute_difference_in_changes_between_members_as_percent_of_their_mean_size": 10.0}, "dielectric-dependent hybrid against r²SCAN+rVV10": {"on_each_member's_sign": {"agree": 3, "disagree": 0}, "on_each_pair's_order": {"agree": 2, "disagree": 0, "too_close_to_tell": 1}, "mean_difference": 1.09, "mean_absolute_difference_as_percent_of_the_mean_size": 41.1, "mean_absolute_difference_in_changes_between_members_as_percent_of_their_mean_size": 30.0}}}]}